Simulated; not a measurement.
{"formula": "TiSnO3", "space_group": "I4/m", "property": "spin–orbit splittings at the band edges", "method": {"name": "r²SCAN with spin–orbit coupling", "program": "dft", "known_error": "In our tests on 11 semiconductors with no atom heavier than tellurium, r²SCAN's split-off energies were typically 5% under the measured ones (in Carrier and Wei, arXiv:cond-mat/0403409), while its gaps are usually too narrow, and its spin splittings have had only one test against measurement (Sakano et al., arXiv:1205.3005)."}, "notes": ["The bands, and so the gap, were made self-consistent with spin–orbit coupling, with no atom moved.", "The crystal has an inversion, which with time reversal keeps every level twofold, so no band's spins are split.", "Coordinates of k are in the reciprocal axes of the conventional cell.", "The remaining notes are on the crystal's structure and ground state.", "The gap in r²SCAN+rVV10 is typically 20 to 30% too narrow, by our tests."], "values": {"r²SCAN_gap_without_the_coupling_eV": 1.43, "r²SCAN_gap_with_the_coupling_eV": 1.43, "valence_top_at": "zone-boundary point k = (1, 0, 0)", "conduction_bottom_at": "zone-boundary point k = (1, 0, 0)", "valence_spin_splitting_meV": 0, "valence_spin_splitting_coefficient_α_eV_Å": 0, "conduction_spin_splitting_meV": 0, "conduction_spin_splitting_coefficient_α_eV_Å": 0}, "measured": ["Measured on TiSnO3 (R-3): band gap 1.82 eV (powder, diffuse reflectance)."], "structure": {"cell": {"a": 12.272, "c": 3.739}, "sites": [["Ti", "8h", 0.0366, 0.3563, 0], ["Sn", "8h", 0.3261, 0.3611, 0], ["O", "8h", 0.0541, 0.7581, 0], ["O", "8h", 0.1055, 0.5233, 0], ["O", "8h", 0.1697, 0.2898, 0]], "relaxed_in": "r²SCAN+rVV10", "starting_structure": "a guess, made by putting other elements into another crystal's structure, and relaxing or resizing it with learned potentials"}, "ground_state": {"method": "r²SCAN+rVV10", "program": "dft", "energy_above_hull_meV_per_atom": 55, "magnetic_order": "none"}, "notes_on_the_results": {"notes": ["Without the coupling, neither edge is a threefold level that lies clear of the other bands, so no split-off energy is given.", "The remaining notes are on the crystal's structure and ground state.", "Another structure of this formula, one from the Materials Project in space group R-3, lies 28 meV per atom below the crystal."]}, "run_times": {"this_property": ["r²SCAN single point, 2 runs (20 atoms): 15 s (48 k-points) and 26 s (135 k-points) on 4 vCPUs (AMD EPYC).", "r²SCAN single point with band energies (20 atoms, 48 k-points, bands at 36 k-points): 6 s on 16 vCPUs (AMD EPYC).", "r²SCAN single point with band energies (20 atoms, 48 k-points, bands at 8 k-points): 11 s on 4 vCPUs (AMD EPYC).", "r²SCAN+SOC single point with band energies (20 atoms, 48 k-points, with a search for the band edges over many further k-points): 18 s on 16 vCPUs (AMD EPYC).", "Together these used 9.9 vCPU-minutes."]}}